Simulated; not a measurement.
{"fragment": "N", "formula": "N", "face": "θ-CuAl₂(101)", "about": "Part of a network of reactions for the thermal atomic layer deposition of CuAl2 on itself. The slab was cut from the crystal at rev-vdW-DF2's lattice (a = 6.044, c = 4.870 Å), and is 6.3 Å thick, with its lowest 42% of atoms held and Al and Cu outermost. In rev-vdW-DF2 its surface energy is 20% above that of the lowest face that was tried, (001), at chemical potentials midway between those of the film's equilibria with its two neighbouring solids. In rev-vdW-DF2's tests of this slab with Cl, CO and an adatom, a finer k-mesh than the energies' moved an energy of adsorption by up to 0.03 eV (2.5%), a wider cell (where the site was the same) by 0.01 eV (1.1%), and more held layers by 0.11 eV (10.4%), where the percentages are of those energies' mean size. By rev-vdW-DF2's static energies this ending would take up more Al even at the film's Al-poor limit, so a lone fragment here binds to a face that would probably be partly covered. The film is taken to be this form of the crystal, though it may grow in another, or be amorphous.", "method": "Plane-wave PAW DFT. rev-vdW-DF2 made the structures and vibrations, from starts that learned potentials proposed, and r²SCAN+rVV10, optB88-vdW and RPBE are single points on those structures. optB88-vdW is close kin to rev-vdW-DF2, so their agreement shows little, and RPBE has no dispersion, so it binds large fragments too weakly. A star marks what is adsorbed. Each fragment is alone in its cell on a clean face, where a film that grows is crowded and rough. Energies are electronic, with no zero-point energy unless they say so. The slab is Al48Cu24, with its lowest 30 atoms held, in a cell of 1.41 nm² by 20 Å, with a dipole correction. Its k-mesh is 2×2 shifted for structures and 3×3 shifted for energies, which are extrapolated from a Gaussian smearing of 0.2 eV. Each energy had a search for lower electronic states. rev-vdW-DF2's also tested for a magnet, and the other methods have spin only where it found one. Free molecules and solids were relaxed in rev-vdW-DF2 too, in cells and meshes of their own, and each method has one cutoff for them and the slab. Atoms count as bonded within 1.22 times the sum of their covalent radii plus 0.1 Å, and hollows of different stacking aren't told apart. Wavenumbers are with the slab held still, so by the reduced mass the stretch of a bond to one of its atoms is too low, by up to about half where that atom is much the lighter.", "search": "The learned potential PET-MAD relaxed 32 starts, which were made by docking it at random sites. Another learned potential relaxed 48 more starts. DFT relaxed 4 of the proposed structures.", "known_errors": ["Against 9 binding energies of H, O and small molecules on Ru, Rh and Ir, derived from measurements, the mean absolute error was 0.33 eV (29% of the mean size) in rev-vdW-DF2, 0.49 (43%) in r²SCAN+rVV10, 0.33 (29%) in optB88-vdW and 0.29 (25%) in RPBE. In rev-vdW-DF2, all of them were too strong. RPBE's error is mostly that of NH₃ and two alkanes, which it binds too weakly or not at all. In rev-vdW-DF2, 7 differences between them of over 0.2 eV (0.61 on average) were 25% off, and 100% had the right sign. So rev-vdW-DF2 missed our pass mark (0.2 eV and 25%, with differences under 50% off and 85% right in sign). Trends between faces are barely tested. No measured case had a halogen, a precursor or a large ligand, or was on Mo or a compound.", "A random 75 early fragments were searched again, about three times as hard and from another seed. In rev-vdW-DF2 that found a state over 0.1 eV lower (3% of a mean formation energy) in 6 of them, by at most 0.8 eV. The larger ones among them had had about 50 to 65 starts on PET-MAD, where later ones have 112."], "formation_energy_eV": {"reaction": "NH3(g) → N* + 1.5 H2(g)", "rev-vdW-DF2": -0.44, "r²SCAN+rVV10": -0.3, "optB88-vdW": -0.65, "RPBE": 0.14, "range": "0.79 eV, 207% of their mean size (0.35 eV without RPBE)", "signs": "differ, but only by RPBE's"}, "in_rev-vdW-DF2": {"bonded": "N to 4 Al", "bonds_to_the_slab_Å": {"N1–Al(s)": [1.9, 1.93, 1.93, 1.94]}, "bader_charge_e": -2.45, "work_function_eV": {"clean": 4.6, "with_it": 4.55}, "largest_move_of_a_slab_atom_Å": 0.82, "wavenumbers_cm-1": "374 521 570", "poses_and_their_eV_above_it_on_the_structures_mesh": [["N to 4 Al", 0.0], ["N to 4 Al", 0.57], ["N to 2 Al and 2 Cu", 0.97]], "structure_Å": "N1 0.00 0.00 -0.24; Al(s) 0.91 -0.51 -1.87; Al(s) -1.41 1.25 -0.45; Al(s) 1.31 1.39 0.06; Al(s) -0.98 -1.65 -0.02"}, "notes_on_the_results": {"doubts": ["It moves an atom of the slab by 0.82 Å, so it doesn't simply lie on the face as that was cut."]}, "run_times": ["a search for a fragment's poses with the learned potential PET-MAD (73 atoms): 60 s on 16 vCPUs (AMD EPYC).", "relaxations with a learned potential, and not DFT (73 atoms): 5 s on one shared H100.", "rev-vdW-DF2 relaxation of a slab, 5 runs (72 to 73 atoms): 32 to 150 s each on 16 vCPUs (AMD EPYC, Intel Xeon).", "rev-vdW-DF2 single point on a slab, with a search for lower electronic states, 3 runs (72 to 73 atoms): 13 to 301 s each on 16 vCPUs (AMD EPYC, Intel Xeon).", "r²SCAN+rVV10 single point on a slab, with a search for lower electronic states, 2 runs (72 to 73 atoms): 148 to 206 s each on 16 vCPUs (Intel Xeon).", "optB88-vdW single point on a slab, with a search for lower electronic states, 2 runs (72 to 73 atoms): 34 s each on 16 vCPUs (AMD EPYC).", "RPBE single point on a slab, with a search for lower electronic states, 2 runs (72 to 73 atoms): 50 to 56 s each on 16 vCPUs (Intel Xeon).", "rev-vdW-DF2 force constants of an adsorbate by finite differences in the DFT code (73 atoms): 175 s on 16 vCPUs (Intel Xeon)."]}